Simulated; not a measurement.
{"formula": "BaMg3Rh2", "space_group": "Cmcm", "property": "relaxed structure and formation energy", "method": {"name": "r²SCAN", "program": "dft", "known_error": "On alloys and other crystals with few anions or none in our tests, it missed measured formation enthalpies by 0.05 eV per atom and volumes by 1.5% on average. Its competing phases and elements may have used any of our builds. Put on one zero, their energies agreed within 0.13 meV per atom in nine of ten, but about one magnetic run in fifty ended in another state."}, "notes": ["A learned potential took the relaxation's first steps, and DFT finished it. No distortion of lower symmetry was looked for, except any that an order of spins or orbitals brings, so the crystal may be unstable against one.", "The hull is built from a list of measured and predicted phases of these elements, in the same method. Most of those were relaxed by a learned potential and then loosely by DFT, which in a few left the potential's cell as it was.", "In our tests the cohesive energies of 22 transition metals missed by 0.4 eV per atom on average, and a compound carries its elements' errors in proportion.", "The states at the Fermi level are averaged over about 0.1 eV.", "A label such as Mg1 counts that element's sites, in the structure's order.", "The formation energy is relative to bcc Ba, hcp Mg and fcc Rh.", "Our list of phases has no other structure of this formula, so none was compared."], "values": {"formation_energy_eV_per_atom": -0.312, "energy_above_hull_meV_per_atom": 76, "cohesive_energy_eV_per_atom": 3.32, "band_gap_eV": 0.0, "states_at_fermi_level_per_eV_per_atom": 0.35, "unenhanced_sommerfeld_coefficient_mJ_per_K2_per_mol_of_atoms": 0.81, "density_g_per_cm3": 5.26, "volume_Å3_per_atom": 21.9, "magnetic_order": "none", "dimensions_of_bonding": 3, "is_polar": false, "nearest_neighbours_Å": {"Mg–Rh": 2.66, "Ba–Mg": 3.26}, "neighbours": {"Ba": "9 Mg at 3.26 to 3.79 Å, 4 Rh at 3.43 Å and 2 Ba at 3.74 Å", "Mg1": "4 Rh at 2.68 Å, 4 Mg (2 at 2.96 and 2 at 2.99 Å) and 1 Ba at 3.38 Å", "Mg2": "4 Rh (2 at 2.66 and 2 at 2.74 Å), 3 Mg (1 at 2.96 and 2 at 3.14 Å) and 4 Ba (1 at 3.26, 2 at 3.72 and 1 at 3.79 Å) [1 more Mg at 3.77 Å]", "Rh": "6 Mg (2 at 2.66, 2 at 2.68 and 2 at 2.74 Å), 2 Rh at 2.97 Å and 2 Ba at 3.43 Å"}, "lowest_mixture_of_other_formulas": [{"formula": "Mg3Rh2", "space_group": "I4/mmm", "share_of_atoms": 0.417, "formation_energy_eV_per_atom": -0.446, "structure_is_by_analogy": true}, {"formula": "Mg2Rh", "space_group": "I4/mmm", "share_of_atoms": 0.375, "formation_energy_eV_per_atom": -0.429, "structure_is_from": "the Materials Project"}, {"formula": "Ba4Rh", "space_group": "P3_121", "share_of_atoms": 0.208, "formation_energy_eV_per_atom": -0.199, "structure_is_by_analogy": true}], "energy_above_that_mixture_meV_per_atom": 76}, "structure": {"cell": {"a": 10.185, "b": 8.697, "c": 5.933}, "sites": [["Ba", "4c", 0, 0.1305, 0.25], ["Mg", "4c", 0, 0.5191, 0.25], ["Mg", "8g", 0.2012, 0.7641, 0.25], ["Rh", "8e", 0.2819, 0, 0]], "relaxed_in": "r²SCAN", "before_relaxation": {"source": "a calculated one from the Alexandria database", "space_group": "Cmcm", "cell": {"a": 10.257, "b": 8.745, "c": 5.985}, "sites": [["Ba", "4c", 0, 0.1339, 0.25], ["Mg", "4c", 0, 0.5194, 0.25], ["Mg", "8g", 0.1996, 0.7651, 0.25], ["Rh", "8e", 0.2821, 0, 0]]}}, "notes_on_the_results": {"notes": ["No lower state came from starting with parallel or opposed spins."]}, "run_times": {"relaxation_and_ground_state": ["The learned potential PET-MAD, first guess at the structure, which DFT may not use (12 atoms): 16 s on 4 vCPUs (AMD EPYC).", "r²SCAN single point, 8 runs (12 atoms): from 11 s (120 k-points, light settings) to 30 s (120 k-points, spin-polarised, light settings) on 4 vCPUs (AMD EPYC), summing to 2.5 min.", "r²SCAN single point, 4 runs: from 8 s (12 atoms, 336 k-points) to 28 s (24 atoms, 64 k-points, spin-polarised, light settings) on 16 vCPUs, summing to 58 s.", "r²SCAN relaxation (12 atoms, 180 k-points, 6 steps): 14 s on 16 vCPUs (AMD EPYC).", "r²SCAN single point with band energies (12 atoms, 180 k-points, bands at 154 k-points): 13 s on 16 vCPUs (AMD EPYC).", "Together these used 34 vCPU-minutes."]}}